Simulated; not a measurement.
{"formula": "C15H15Cl5Cu5N3S3", "space_group": "Cm", "property": "surface energy and band edges", "of": {"face": "(0 0 1)", "terminations": ["half a plane of Cl, with Cu3Cl2 (out of Cu4Cl2) at 0.14 Å and 2 H at 1.04 Å beneath it as cut", "Cu (out of Cu4Cl2), with half a plane of Cl at 0.20 Å and 2 S at 1.02 Å beneath it as cut"]}, "method": {"name": "r²SCAN+rVV10 on a slab", "program": "dft"}, "notes": ["The cut isn't flat, but goes round some atoms.", "The slab's two sides differ, so its energy and stress are their means, and any pair of numbers is in the order of the terminations.", "The slab is bare and stoichiometric. A learned potential (PET-OMat) chose its cut.", "The remaining notes are on the crystal's structure and ground state.", "r²SCAN binds monovalent Cu in halides too weakly against divalent Cu and the metal, by 0.3 to 0.5 eV for each Cu atom in our tests against measurement. So it makes the real CuCl, CuBr and CuI unstable, and halides with less Cu too stable.", "r²SCAN+rVV10 puts Cu's and Ag's filled d levels too high, so such a compound's gap is typically 0.6 to 1.1 eV too narrow, and can close."], "caution": "Some of these results are doubtful; see the notes after them.", "structure": {"cell": {"a": 10.654, "b": 20.522, "c": 5.275, "beta": 107}, "sites": [["N", "2a", 0, 0, 0], ["N", "4b", 0.0169, 0.2301, 0.3301], ["H", "2a", 0.0693, 0, 0.9009], ["H", "4b", 0.0181, 0.1909, 0.4514], ["H", "4b", 0.1515, 0.1851, 0.1748], ["H", "4b", 0.1674, 0.281, 0.8933], ["H", "4b", 0.3294, 0.3949, 0.2508], ["H", "4b", 0.3806, 0.123, 0.1966], ["H", "4b", 0.3814, 0.2226, 0.4742], ["H", "4b", 0.4954, 0.3997, -0.0033], ["Cu", "2a", 0.5032, 0, 0.061], ["Cu", "4b", 0.1904, 0.4086, 0.6488], ["Cu", "4b", 0.3326, 0.0626, 0.6409], ["C", "2a", 0.8156, 0, 0.2699], ["C", "4b", 0.0257, 0.3373, 0.0257], ["C", "4b", 0.0952, 0.2291, 0.1712], ["C", "4b", 0.1017, 0.282, 0.0162], ["C", "4b", 0.3625, 0.4413, 0.1962], ["C", "4b", 0.4409, 0.2182, 0.3404], ["C", "4b", 0.4424, 0.1643, 0.1883], ["C", "4b", 0.4554, 0.4427, 0.0619], ["S", "2a", 0.694, 0, 0.4351], ["S", "4b", 0.0338, 0.4074, 0.8429], ["Cl", "2a", 0.33, 0, 0.2697], ["Cl", "4b", 0.1519, 0.1054, 0.6812], ["Cl", "4b", 0.3167, 0.3226, 0.6618]], "relaxed_in": "r²SCAN+rVV10", "starting_structure": "a measured one from the Crystallography Open Database", "slab": {"atoms": 184, "thickness_A": 20.2, "surface_cell": {"a": 10.65, "b": 11.56, "gamma": 117.4}}}, "values": {"mean_surface_energy_J_per_m2": null, "ionisation_energy_eV": null, "electron_affinity_eV": null}, "ground_state": {"method": "r²SCAN+rVV10", "program": "dft", "energy_above_hull_meV_per_atom": 190, "magnetic_order": "none"}, "notes_on_the_results": {"notes": ["As cut, the slab has an electric field inside, from a polar cut or from charge that passes between its sides, and it wasn't relaxed. Another termination of this face needn't have one. Such a field tilts a slab's levels, and makes its energy depend on its thickness. So its figures are unreliable, and none is given as a value.", "The cut breaks 2.7 Cu–S (2.18 to 2.20 Å) and 0.9 Cu–Cl (2.34 Å) bonds per nm², besides 1.8 Cu–Cu (2.57 to 2.74 Å) contacts and 0.9 H···Cl (2.36 Å) hydrogen bonds, for the two new faces together.", "The remaining notes are on the crystal's structure and ground state.", "Its volume ends 6% smaller than in the measured structure from which it began. The calculation leaves out thermal and zero-point expansion."], "on_the_method": {"known_error": "None applies, since it gives no value."}}, "run_times": {"this_property": ["The learned potential PET-OMat, first guess at the structure, which DFT may not use (46 atoms): 23 s on 4 vCPUs (AMD EPYC).", "The learned potential PET-OMat, screening and relaxations of candidate slabs, 8 runs: from 7 s (at most 128 atoms) to 12 min (at most 200 atoms, 11 faces) on 16 vCPUs, summing to 42 min.", "r²SCAN+rVV10 single point, 23 runs: from 9 s (46 atoms, 24 k-points) to 17 min (276 atoms, 25 k-points, cell with vacuum) on 16 vCPUs, summing to 77 min.", "r²SCAN+rVV10 relaxation in a fixed cell, 2 runs (8 k-points, cell with vacuum): 76 s (138 atoms, 11 steps) and 1.8 min (92 atoms, 15 steps) on 16 vCPUs (AMD EPYC).", "r²SCAN+rVV10 single point with band energies, 3 runs: from 8 s (46 atoms, 12 k-points, bands at 1 k-point) to 3.8 min (138 atoms, 8 k-points, bands at 22 k-points, cell with vacuum) on 16 vCPUs, summing to 4.2 min.", "HSE06 single point with band energies (46 atoms, 20 k-points, bands at 2 k-points): 61 s on 32 vCPUs (Intel Xeon).", "HSE06 single point (92 atoms, 6 k-points, cell with vacuum): 4.4 min on 16 vCPUs (Intel Xeon).", "Together these used 35 vCPU-hours.", "These runs were for 8 cuts of its faces together."]}}